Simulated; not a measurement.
{"formula": "Ti2OsPtSb2", "space_group": "I-42d", "property": "band gap", "method": {"name": "HSE06, without phonons or spin–orbit coupling, but for the values that name the coupling", "program": "dft", "known_error": "In our tests on 13 compounds of Ru, Rh or Os without moments, to which it gave under 2.3 eV, HSE06's gap was always wider than the measured one, by 0.35 eV on average."}, "notes": ["The change that spin–orbit coupling makes to the gap is from HSE06 made self-consistent with it."], "values": {"band_gap_eV": 1.61, "gap_type": "direct", "valence_top_at": "Γ", "conduction_bottom_at": "Γ", "least_direct_gap_eV": 1.61, "band_gap_with_spin_orbit_eV": 1.5, "least_direct_gap_with_spin_orbit_eV": 1.5}, "structure": {"cell": {"a": 6.172, "c": 12.315}, "sites": [["Ti", "8d", 0.2431, 0.25, 0.125], ["Os", "4a", 0, 0, 0], ["Pt", "4b", 0, 0, 0.5], ["Sb", "8d", 0.755, 0.25, 0.125]], "relaxed_in": "r²SCAN", "starting_structure": "a calculated one from the Open Quantum Materials Database"}, "ground_state": {"method": "r²SCAN", "program": "dft", "energy_above_hull_meV_per_atom": 0, "band_gap_eV": 1.07, "band_gap_with_spin_orbit_eV": 0.94, "magnetic_order": "none"}, "run_times": {"this_property": ["HSE06 single point with band energies (12 atoms, 75 k-points, bands at 7 k-points): 43 s on 16 vCPUs (AMD EPYC).", "HSE06 single point (12 atoms, 16 k-points): 11 s on 16 vCPUs (AMD EPYC).", "HSE06+SOC single point (12 atoms, 16 k-points): 1.7 min on 16 vCPUs (Intel Xeon).", "Together these used 42 vCPU-minutes."]}}